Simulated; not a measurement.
{"formula": "InPS4", "space_group": "I-4", "property": "an insulator's quasiparticle gap, as photoemission measures it", "method": {"name": "G₀W₀, starting from the crystal as relaxed in r²SCAN", "program": "dft", "settings": {"start": "r²SCAN"}, "as_run": ["G₀W₀ from r²SCAN, by the DFT code, on the structure that r²SCAN relaxed in the DFT code, with the screening's full dependence on frequency and without spin–orbit coupling or phonons."], "by_quantity": ["band gap, least direct gap: G₀W₀ from r²SCAN"], "in_general": "One step of many-body perturbation theory corrects a starting functional's band edges for screened exchange and correlation. Excitons, phonons and spin–orbit coupling, which usually lower absorption edges, are left out. Started from r²SCAN it averaged 0.1 eV above 24 simple solids' measured gaps, and started from HSE06 0.3, scattering by 0.2. From r²SCAN, shallow filled d levels left gaps too narrow, by 1.4 eV in CuCl and 0.5 in ZnO, probably partly because our basis is incomplete. The DFT code calculates the quasiparticle levels. Our own scripts extrapolate them in plane waves and k-points, interpolate the corrections onto the crystal's denser bands, and for heavy atoms may estimate spin–orbit coupling from its effect in r²SCAN."}, "notes": ["G₀W₀ from r²SCAN, by the DFT code, on the structure that r²SCAN relaxed in the DFT code, with the screening's full dependence on frequency and without spin–orbit coupling or phonons."], "structure": {"cell": {"a": 5.757, "c": 9.043}, "sites": [["In", "2a", 0, 0, 0], ["P", "2c", 0, 0.5, 0.25], ["S", "8g", 0.1953, 0.2688, 0.3693]], "relaxed_in": "r²SCAN", "starting_structure": "a measured one from the Crystallography Open Database"}, "values": {"band_gap_by_G₀W₀_from_r²SCAN_in_eV": 3.95, "least_direct_gap_by_G₀W₀_from_r²SCAN_in_eV": 4.12, "excess_of_the_least_direct_gap_over_the_band_gap_by_G₀W₀_from_r²SCAN_in_eV": 0.17}, "notes_on_the_results": {"notes": ["Band gap by G₀W₀: 3.95 eV, indirect, from the zone-boundary point k = (0.5, 0.5, 0) to Γ. The least direct gap is 4.12 eV, at the zone-boundary point k = (0.5, 0.5, 0). Here k is in the reciprocal axes of the conventional cell.", "In r²SCAN, G₀W₀'s two edge states lie 2.87 eV apart. With bare exact exchange in place of r²SCAN's exchange and correlation they would lie 9.7 eV apart, so screening takes back 5.8 eV. The quasiparticles' weights Z are 0.76 at the top and 0.79 at the bottom.", "Convergence: 32 k-points, with the screening and the empty bands cut off at 100 eV, give an unconverged 3.89 eV. Extrapolating the mesh, from 16 and 32 points, changes that by +0.01 eV. Extrapolating the basis, by runs with harder PAW files and cutoffs of up to 260 eV on a coarser mesh, and by a remainder that is fitted to higher cutoffs in small cells, changes it by +0.05 eV. The numerical error is about ±0.06 eV, mostly from the basis.", "Spin–orbit coupling changes r²SCAN's gap by under 0.02 eV."], "on_the_method": {"caveats": ["The numerical error is about ±0.06 eV, mostly from the basis."], "uncertainty_of_the_calculation": {"band gap": "0.06 eV"}}}, "run_times": {"this_calculation": ["G₀W₀@r²SCAN quasiparticle energies with their ground state, 6 runs (6 atoms): from 5 s (4 k-points, 361 bands, 100 eV screening cutoff) to 23 s (4 k-points, 1,451 bands, 260 eV screening cutoff) on 4 vCPUs (AMD EPYC), summing to 70 s.", "r²SCAN single point with band energies (6 atoms, 4×4×4 k-mesh, bands at 6 k-points): 4 s on 4 vCPUs (AMD EPYC).", "r²SCAN+SOC single point with band energies (6 atoms, 4×4×4 k-mesh, with a search for the band edges over many further k-points): 6 s on 16 vCPUs (Intel Xeon).", "Together these used 6.5 vCPU-minutes."]}}